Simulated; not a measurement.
{"formula": "K2PaI8", "space_group": "C2/m", "property": "Bader charges", "method": {"name": "r²SCAN+rVV10, with Bader's analysis of the density", "program": "our DFT code", "known_error": "In our tests on over 100 crystals, our DFT code's and VASP's mean charges of an element differed by 0.01 e in the median, and by about 0.3 e at most, in perchlorates, where our DFT code's match a calculation with all the electrons."}, "notes": ["Sites are numbered by element in the order of the structure's list, and are given only where an element's atoms differ by 0.05 e or more.", "A Bader charge is not an oxidation state: in a salt it's usually smaller, and in an alloy it also counts how the atoms share the space.", "Our own script averages the atoms' charges, and gives any maximum of the density on a bond between two like atoms of a non-metal or metalloid to those atoms.", "Electrons between the atoms, as in an electride, count as an atom's unless the density has a maximum there.", "The values leave out spin–orbit coupling.", "The remaining notes are on the crystal's structure and ground state.", "Few compounds of Pa have been made, so a missing competing phase is likelier than usual."], "caution": "The crystal's structure or ground state is in some doubt; see the notes after the results.", "structure": {"cell": {"a": 14.373, "b": 11.777, "c": 6.663, "beta": 105.86}, "sites": [["K", "4i", 0.29, 0, 0.9077], ["Pa", "2a", 0, 0, 0], ["I", "4i", 0.182, 0, 0.344], ["I", "4i", 0.4919, 0, 0.7384], ["I", "8j", 0.0864, 0.1785, 0.8002]], "relaxed_in": "r²SCAN+rVV10", "starting_structure": "a calculated one from the Alexandria database"}, "values": {"mean_charges_e": {"K": 0.84, "Pa": 2.14, "I": -0.48}, "charges_of_unlike_sites_e": {"I1": -0.54, "I2": -0.39, "I3": -0.5}, "mean_basin_volumes_Å3": {"K": 23.3, "Pa": 20.9, "I": 52.7}}, "ground_state": {"method": "r²SCAN+rVV10", "program": "our DFT code", "energy_above_hull_meV_per_atom": 76, "magnetic_order": "none"}, "notes_on_the_results": {"notes": ["The basins leave out 10% of the cell, where the density is under 0.001 electrons per bohr³.", "The remaining notes are on the crystal's structure and ground state.", "In our runs, under 1% of the halogen-rich crystals that began from a measured structure were metals without moments. So the real crystal may distort, split its valences or take moments, and have a gap, though HSE06 seldom opened one in such a metal's own structure."]}, "run_times": {"this_property": ["Our DFT code, r²SCAN+rVV10 single point with Bader charges (11 atoms, 168 k-points): 19 s on 16 vCPUs (AMD EPYC)."]}}